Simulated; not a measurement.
{"formula": "Nb6CrGa", "space_group": "Pm-3", "property": "orbital make-up of the electronic states", "method": {"name": "r²SCAN, with Löwdin's projections of the states", "program": "our DFT code", "known_error": "In our tests on 61 crystals, our DFT code and VASP agreed within 0.05 eV on a centre and 1 point on a share nine times in ten, but another choice of orbitals often changes a share by 10 to 60% of itself, and typically moves a centre by 0.1 eV, or by 0.3 for an early metal's d and 0.7 for a metal's p."}, "notes": ["Our DFT code projects the states on free atoms' orbitals, made orthogonal by Löwdin's method, and our own script averages over energy, so counts and shares are approximate.", "A shell's centre is the mean energy of the middle 80% of its filled states, over all its element's atoms, and its marks are the means around their 10% and 90% points. Its count includes its share of the bonds, so a formally empty shell has one too.", "Energies are from the Fermi level, and states are counted down to −17 eV. A shell may have gaps between its marks, so its centre is a mean and needn't be a level. Weight in a distant band can pull a mark far out, and the centre too.", "Densities of states are of both spins, and are converged to about 5%, except beside narrow peaks and in dips. Those at the Fermi level are averaged over about 0.1 eV, so beside a steep edge they take in its tail.", "The rest of the states lies in shells that aren't named, such as most elements' outer s, or in no orbital, as between the atoms. Most metals' empty p shells aren't projected on, so their neighbours' counts and shares take in part of that weight.", "The remaining notes are on the crystal's structure and ground state.", "r²SCAN puts the magnetic metals Cr, Fe and Co too low in energy beside many of their compounds, so one that has been made can seem unstable, most of all where that element is among its competing phases.", "r²SCAN can give a metal moments that are too large, or that the real one lacks, and can choose the wrong order."], "structure": {"cell": {"a": 5.158}, "sites": [["Nb", "6f", 0.2448, 0, 0.5], ["Cr", "1a", 0, 0, 0], ["Ga", "1b", 0.5, 0.5, 0.5]], "relaxed_in": "r²SCAN", "starting_structure": "a guess, made by putting other elements into a known structure and scaling its cell"}, "values": {"filled_shells": {"Nb 4d": {"electrons_per_atom": 4.3, "centre_eV": -1.9, "lower_mark_eV": -3.7, "upper_mark_eV": -0.5}, "Cr 3d": {"electrons_per_atom": 4.9, "centre_eV": -1.82, "lower_mark_eV": -3.2, "upper_mark_eV": -0.6}, "Ga 4s": {"electrons_per_atom": 1.0, "centre_eV": -7.09, "lower_mark_eV": -7.7, "upper_mark_eV": -3.7}, "Ga 4p": {"electrons_per_atom": 2.4, "centre_eV": -2.65, "lower_mark_eV": -4.4, "upper_mark_eV": -0.8}}, "states_at_the_fermi_level_per_eV_per_atom": 0.62, "mean_states_per_eV_per_atom_in_ranges_from_the_fermi_level": {"−1.5 to 0 eV": 1.15, "−0.3 to 0 eV": 0.77, "0 to 0.3 eV": 0.66, "0 to 1.5 eV": 0.78}, "shares_at_the_fermi_level_percent": {"Nb 4d": 78, "Cr 3d": 9, "Ga 4p": 3, "the rest": 10}, "states_at_the_fermi_level_per_eV_per_atom_of_its_element": {"Nb 4d": 0.65, "Cr 3d": 0.45, "Ga 4s": 0.022, "Ga 4p": 0.13}}, "ground_state": {"method": "r²SCAN", "program": "our DFT code", "energy_above_hull_meV_per_atom": 30, "magnetic_order": "ferromagnetic"}, "notes_on_the_results": {"notes": ["Within 1.5 eV of the Fermi level the density of states, per eV and atom and averaged over about 0.1 eV, is highest (1.43) at −1.20 eV. It stays above half of that from −2.53 to −0.08 eV, which reaches beyond those 1.5 eV. Within 1.5 eV of the Fermi level it is lowest (0.56) at the upper end of that range."]}, "run_times": {"this_property": ["Our DFT code, r²SCAN single point with density of states (8 atoms, 7×7×7 k-mesh, 13×13×13 k-mesh for the density of states, spin-polarised): 20 s on 16 vCPUs (AMD EPYC)."]}}